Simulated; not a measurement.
{"material": "amorphous Zr₅₁Ti₄₉ oxide", "nominal_atomic_percent": {"O": 66.67, "Ti": 16.33, "Zr": 17.0}, "how_its_cells_were_made": "The learned potential PET-MAD-S 1.6 cooled 6 melts of about 100 atoms (starting temperature 3400 to 4100 K) at 76 to 90 K/ps, with its pressure corrected to DFT's, to 45% of their starting temperature, and then to 300 K in a few ps. VASP, in r²SCAN+rVV10 without spin, then relaxed each glass's atoms and volume at 0 K. Springs kept the hot anions from pairing. So fast a quench leaves more disorder than a real glass has, and the composition may really crystallise or unmix.", "cell": "Number 6 of 6. One cell's values scatter about the glass's.", "atoms_in_the_cell": {"O": 68, "Ti": 17, "Zr": 17}, "structure": {"method": "A learned potential's quench, last relaxed in r²SCAN+rVV10 by our DFT code.", "cubic_cell_side_angstrom": 10.596, "positions_angstrom": {"O": [[1.33, 5.57, 4.52], [5.99, 5.63, 4.39], [6.9, 0.64, 2.15], [7.42, 4.21, 8.59], [7.4, 4.23, 6.04], [7.03, 1.75, 7.33], [0.99, 5.43, 1.82], [8.98, 5.37, 3.13], [6.16, 7.57, 9.1], [2.41, 9.15, 6.04], [2.03, 1.0, 10.56], [2.74, 3.65, 1.46], [9.99, 0.17, 8.85], [4.48, 0.23, 4.84], [4.63, 3.13, 9.03], [2.27, 3.66, 6.56], [5.19, 8.73, 6.59], [3.59, 4.92, 3.78], [9.67, 0.56, 6.22], [7.56, 10.54, 9.42], [1.3, 1.58, 8.14], [3.62, 7.73, 9.06], [8.78, 7.33, 9.25], [7.53, 8.72, 0.58], [4.92, 8.56, 3.5], [9.06, 6.04, 6.5], [0.56, 1.9, 1.67], [10.51, 0.09, 3.82], [10.45, 8.55, 6.41], [3.68, 7.07, 1.8], [10.21, 10.26, 0.86], [2.03, 8.52, 3.36], [1.6, 0.94, 5.73], [4.7, 5.42, 7.44], [2.02, 8.84, 0.8], [5.38, 4.64, 2.17], [10.16, 3.11, 6.26], [1.17, 6.47, 9.75], [6.76, 2.61, 4.09], [7.9, 9.62, 7.1], [4.62, 3.63, 5.61], [6.4, 7.01, 1.95], [4.12, 1.65, 7.1], [3.58, 7.12, 4.94], [10.21, 7.9, 4.02], [7.17, 10.47, 4.55], [1.64, 2.78, 3.98], [9.28, 2.6, 8.69], [9.4, 2.39, 3.71], [4.3, 1.74, 0.53], [8.11, 5.37, 0.46], [7.58, 7.89, 4.48], [2.48, 9.98, 8.63], [0.41, 8.62, 8.85], [8.8, 1.85, 0.48], [3.38, 5.22, 10.09], [1.68, 6.5, 6.89], [5.04, 0.08, 9.19], [2.85, 0.16, 2.51], [5.77, 5.56, 10.34], [6.6, 2.86, 0.2], [1.51, 3.42, 9.54], [8.75, 9.54, 2.8], [5.08, 9.69, 1.24], [4.37, 2.27, 3.4], [9.91, 7.49, 1.18], [10.09, 4.09, 0.31], [10.38, 4.81, 8.18]], "Ti": [[8.28, 3.57, 10.2], [8.49, 0.76, 7.73], [4.07, 8.99, 5.27], [4.63, 6.26, 9.06], [2.07, 8.38, 9.66], [1.88, 4.46, 3.2], [0.03, 1.78, 4.87], [0.88, 3.34, 7.63], [9.69, 5.66, 1.52], [8.75, 4.17, 7.24], [2.43, 1.68, 1.64], [3.52, 9.06, 2.03], [5.42, 3.83, 3.82], [7.11, 6.88, 0.06], [4.76, 6.53, 3.05], [1.59, 4.92, 0.01], [6.0, 1.02, 3.83]], "Zr": [[1.32, 7.6, 5.08], [3.29, 1.9, 5.26], [9.21, 9.16, 10.03], [4.67, 3.85, 0.45], [6.83, 8.89, 2.55], [7.95, 5.94, 4.75], [6.18, 9.32, 8.16], [0.98, 10.23, 7.28], [5.71, 3.29, 7.35], [8.95, 9.39, 5.02], [3.42, 1.33, 9.02], [6.15, 0.8, 0.24], [0.14, 1.76, 10.18], [3.25, 5.37, 5.94], [10.41, 6.82, 7.94], [9.2, 1.01, 2.32], [0.29, 8.89, 2.35]]}}, "density": {"method": "The volume that VASP's r²SCAN+rVV10 gave after the learned potential's quench.", "known_error": "It was 4% from the measured density (root mean square) in 45 oxide glasses and dense films.", "g_per_cm3": 4.82}, "thermal_conductivity": {"method": "Calculated by the harmonic theory of Allen and Feldman, in r²SCAN+rVV10 without spin, by our plane-wave PAW DFT code. That relaxed the cell's atoms again at its volume, to 0.003 eV/Å, and found its force constants by perturbation theory, at 500 eV and Γ. They were interpolated to 4×4×4 wavevectors, with the long-ranged forces of the Born charges. A mode's diffusivity sums its couplings to the others by the heat flux, and we gave that sum's delta function a Gaussian's standard deviation of 1.2 meV, which is four spacings of the lower half of the modes. The modes have Bose–Einstein statistics, and the structure is frozen at every temperature. Anharmonicity, the long free paths of sound waves, any electrons' heat and a film's interfaces are left out.", "known_error": "It usually reads low, and it failed its check on films. For about 55 bulk oxide glasses at room temperature, it gave a median 0.8 of the measured value, and 0.65 to 1.1 for eight in ten. About a quarter of those were measured as diffusivities, which we multiplied by our own heat capacities. For 19 oxide and nitride films the median was 0.8 too, but that range was 0.5 to 1.6, and it predicted the changes between one laboratory's films no better than assuming none. In–Zn and In–Ga–Zn oxides read 0.45 to 0.75, and no oxide of Hf or Zr could be checked. Other temperatures are nearly unchecked, and the cold values can be much lower still, as Si₃N₄'s was at 100 K.", "at_300_k_w_per_m_k": 1.15, "along_x_y_and_z_at_300_k_w_per_m_k": [1.17, 1.18, 1.11], "by_temperature_w_per_m_k": {"100 K": 0.513, "150 K": 0.756, "200 K": 0.934, "250 K": 1.06, "300 K": 1.15, "400 K": 1.27, "500 K": 1.33, "600 K": 1.37}}, "dielectric_response": {"method": "Perturbation theory in r²SCAN+rVV10 by our DFT code, on a shifted 2×2×2 mesh, with the ions' part from the harmonic modes at Γ. One soft mode can dominate that part in a cell.", "known_error": "These weren't themselves checked against measurements. In 356 oxide cells both constants were a median 2% above those of a method in VASP, whose static constant erred by about 25% against measured oxides. That one was 1.6 to 1.8 times too high for five of nine films with much La or Zr, and only 0.4 to 0.6 of the four highest measured constants, those of Nb₂O₅, SrTa₂O₆, LaLuO₃ and a bismuth borate.", "electronic_dielectric_constant": 5.22, "static_dielectric_constant": 35.2, "mean_born_charges_e": {"O": -2.61, "Ti": 5.05, "Zr": 5.38}}, "run_times": ["r²SCAN+rVV10 relaxation, perturbation theory with a field and Allen–Feldman sums in our DFT code (102 atoms): 622 s on 16 vCPUs (AMD EPYC)."]}